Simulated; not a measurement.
{"formula": "MoRu", "space_group": "C2/m", "property": "plasma frequency and Fermi velocity", "method": {"name": "r²SCAN", "program": "The DFT code and BoltzTraP2 26.3.1", "known_error": "In our tests on 28 metals, its plasma frequencies missed the measured ones by 13% in the median and were mostly too high, most of all in the magnets Fe and FeSn, at 1.7 and 2.6 times the measured."}, "notes": ["BoltzTraP2 interpolated the bands from 2684 irreducible k-points. The sums over the Fermi surface are at 300 K, without spin–orbit coupling. The plasma frequency is Drude's, unscreened. All electrons are taken to have one mean free path λ, which isn't calculated. Correlations that make electrons heavier are left out."], "values": {"plasma_frequency_eV": 5.67, "rms_fermi_velocity_1e5_m_per_s": 5.65, "resistivity_times_mean_free_path_1e-16_ohm_m2": 9.21, "lowest_plasma_frequency_eV": 4.95, "highest_plasma_frequency_eV": 6.35, "resistivity_times_mean_free_path_along_best_axis_1e-16_ohm_m2": 7.26, "resistivity_times_mean_free_path_along_worst_axis_1e-16_ohm_m2": 12.3}, "structure": {"cell": {"a": 10.087, "b": 2.747, "c": 4.757, "beta": 117.86}, "sites": [["Mo", "4i", 0.1141, 0, 0.2798], ["Ru", "4i", 0.3686, 0, 0.2053]], "relaxed_in": "r²SCAN", "starting_structure": "a calculated one from the Alexandria database"}, "ground_state": {"method": "r²SCAN", "program": "dft", "energy_above_hull_meV_per_atom": 93, "magnetic_order": "none"}, "notes_on_the_results": {"notes": ["The plasma frequency is 6.35 eV along b, 5.63 at 2° from the normal to the ab plane and 4.95 at 2° from a, with a root mean square of 5.67. On their own k-mesh, these sums have 0.56 states per eV and atom at the Fermi level.", "The resistivity times λ is 7.26 × 10⁻¹⁶ Ω m² along b, 9.33 normal to the ab plane and 12.3 along a, with a harmonic mean of 9.21."]}, "run_times": {"this_property": ["r²SCAN single point with band energies, 3 runs (4 atoms, 768 k-points): from 18 s (bands at 352 k-points) to 23 s (bands at 320 k-points) on 4 vCPUs (Intel Xeon), summing to 62 s.", "r²SCAN single point with band energies, 3 runs (4 atoms, 768 k-points): from 9 s to 11 s (both of those: bands at 1,342 k-points) on 16 vCPUs (Intel Xeon), summing to 31 s.", "BoltzTraP2, band interpolation and Boltzmann transport, 3 runs (4 atoms, 6 bands): from 6 s (352 irreducible k-points) to 44 s (2,684 irreducible k-points) on 4 vCPUs (AMD EPYC), summing to 59 s.", "Together these used 16 vCPU-minutes."]}}